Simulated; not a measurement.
{"step": "CH4* → CH3* + H*", "covered_by": "CH3*, 6 in the cell, or 4.1 a nm²", "face": "θ-CuAl₂(001)", "about": "Part of a network of reactions for the thermal atomic layer deposition of CuAl2 on itself. The slab was cut from the crystal at rev-vdW-DF2's lattice (a = 6.044, c = 4.870 Å), and is 7.1 Å thick, with its lowest 55% of atoms held and Al outermost. In rev-vdW-DF2 it had the lowest surface energy of 29 endings of 9 low-index faces that aren't polar, each in its smallest cell, at chemical potentials midway between those of the film's equilibria with its two neighbouring solids. In rev-vdW-DF2's tests of this slab with Cl, CO and an adatom, a finer k-mesh than the energies' moved an energy of adsorption by up to 0.07 eV (5.8%), a wider cell (where the site was the same) by 0.02 eV (1.8%), and more held layers by 0.10 eV (8.0%), where the percentages are of those energies' mean size. The film is taken to be this form of the crystal, though it may grow in another, or be amorphous.", "method": "Plane-wave PAW DFT in our DFT code. rev-vdW-DF2 made the structures and vibrations, from starts that learned potentials proposed, and r²SCAN+rVV10, optB88-vdW and RPBE are single points on those structures. optB88-vdW is close kin to rev-vdW-DF2, so their agreement shows little. RPBE has no dispersion, so it binds large fragments too weakly, to the slab and to each other. A star marks what is adsorbed. Energies are electronic, with no zero-point energy unless they say so. PET-MAD ran with D3 dispersion. The slab is Al64Cu24, with its lowest 48 atoms held, in a cell of 1.46 nm² by 25 Å, with a dipole correction. Its k-mesh is 3×3 for structures and 3×3 for energies, which are extrapolated from a Gaussian smearing of 0.2 eV. Each energy had a search for lower electronic states. rev-vdW-DF2's also tested for a magnet, and the other methods have spin only where it found one. In a bond or a structure the slab's atoms are marked (s) and the layer's (l), and z is from the slab's highest atom under the layer alone. Atoms count as bonded within 1.22 times the sum of their covalent radii plus 0.1 Å, and hollows of different stacking aren't told apart. Wavenumbers are with the slab held still, so by the reduced mass the stretch of a bond to one of its atoms is too low, by up to about half where that atom is much the lighter. The layer is held still too, so the stretch of a heavy atom's bond to one of its light atoms can be several times too low. The layer's copies are spectators, and whatever the equation names is added to them. Every structure has that same count, which stay whole on the slab but are arranged anew, and its energy is taken against the layer alone, as its own search arranged it, which needn't be the lowest way. What is added can squeeze the spectators into the rest of a small cell, which can cost more than on a wide face at this coverage. Only a metal atom that is added, bare or in a complex, may bond to spectators, and not if one of its ligands is their like. Any other bond to one counts as another species, and so as another step. Whether such a layer would form, or last at a process's temperature, isn't tested here. Each reactant and product is at its lowest found, in a cell of its own with the whole layer.", "the_layer_alone_in_rev-vdW-DF2": {"copies_by_their_bonds": {"C to 1 Al": 6}, "it_rebuilds_the_face": "It moves atoms of the slab by up to about 0.8 Å."}, "search": "The learned potential PET-MAD began 18 scans and 40 guesses with the bonds half made, tried tops in 112 further arrangements of the spectators, and refined the lowest. DFT tried 3 of its lowest paths, and a lower one may exist. Moves between sites, of the spectators too, are taken to be faster than the step.", "known_errors": ["Against 15 barriers of small molecules on Ru, Rh, Ir and NiAl, derived from measurements (three are those of functionals that match molecular beams, one of them RPBE), the mean absolute error was 0.41 eV (46% of the mean size) in rev-vdW-DF2, 0.50 (55%) in r²SCAN+rVV10, 0.35 (39%) in optB88-vdW and 0.16 (18%) in RPBE. On average rev-vdW-DF2 put the 7 from the gas 0.56 eV (77%) too low, the 5 splittings on the surface 0.29 eV (31%) too low and the 3 recombinations 0.28 eV (22%) too high. In rev-vdW-DF2, 29 differences between them of over 0.2 eV (0.87 on average) were 58% off, and 86% had the right sign. So rev-vdW-DF2 missed our pass mark (0.2 eV and 25%, with differences under 50% off and 85% right in sign). RPBE met it. Trends between faces are barely tested. No measured case had a halogen, a precursor or a large ligand, or was on Mo or a silicide.", "That check is of clean faces. Among spectators only two values were checked, water's binding among O on Ru and CO's barrier to burning among O on Rh (with 0.44 of a layer, against the measured 0.5), and the mean absolute error was 0.18 eV (20% of the mean size) in rev-vdW-DF2, 0.33 (37%) in r²SCAN+rVV10, 0.18 (21%) in optB88-vdW and 0.27 (30%) in RPBE. These are too few for a pass.", "A lower arrangement may exist. A fragment that is no step's reactant has seldom had such a start.", "Of 161 random states and tops on covered faces, a search twice as long from another seed found one lower by over 0.1 eV for 29 (18%), by 1.12 eV at most, and only a higher one for 25. It found one for 1 of the 2 that had none.", "In 14 random cases with no spin in the narrower cells, VASP's r²SCAN+rVV10 gave the saddles' heights over their two ends within 0.008 eV of this program's on average (1.0% of their mean size), and 0.04 eV at worst."], "outcome": "The top is a saddle that was converged on DFT's forces, with a negative curvature along its mode. DFT relaxations from its two sides gave the structures before and after it. Those could stop at 0.05 eV/Å, so either may be a shelf and no true minimum.", "top_above_the_reactants_eV": {"covered": {"rev-vdW-DF2": 1.52, "r²SCAN+rVV10": 1.71, "optB88-vdW": 1.58, "RPBE": 1.71, "range": "0.19 eV, 12% of their mean size (0.19 eV without RPBE)"}, "clean": {"rev-vdW-DF2": 1.43, "r²SCAN+rVV10": 1.39, "optB88-vdW": 1.49, "RPBE": 1.61}}, "top_above_the_free_molecule_eV": {"covered": {"rev-vdW-DF2": 1.32, "r²SCAN+rVV10": 1.27, "optB88-vdW": 1.32, "RPBE": 1.69, "range": "0.42 eV, 30% of their mean size (0.05 eV without RPBE)", "signs": "agree"}, "clean": {"rev-vdW-DF2": 1.31, "r²SCAN+rVV10": 1.27, "optB88-vdW": 1.33, "RPBE": 1.65}}, "top_above_the_products_eV": {"covered": {"rev-vdW-DF2": 1.32, "r²SCAN+rVV10": 1.58, "optB88-vdW": 1.44, "RPBE": 1.22, "range": "0.36 eV, 26% of their mean size (0.26 eV without RPBE)"}, "clean": {"rev-vdW-DF2": 1.21, "r²SCAN+rVV10": 1.1, "optB88-vdW": 1.36, "RPBE": 1.26}}, "reaction_energy_eV": {"covered": {"rev-vdW-DF2": 0.2, "r²SCAN+rVV10": 0.12, "optB88-vdW": 0.14, "RPBE": 0.5, "range": "0.38 eV, 158% of their mean size (0.08 eV without RPBE)", "signs": "agree"}, "clean": {"rev-vdW-DF2": 0.22, "r²SCAN+rVV10": 0.29, "optB88-vdW": 0.13, "RPBE": 0.35}}, "rise_of_the_top_from_the_clean_face_eV": {"rev-vdW-DF2": 0.0, "r²SCAN+rVV10": 0.01, "optB88-vdW": -0.01, "RPBE": 0.04, "range": "0.05 eV, of values near zero (0.02 eV without RPBE)", "signs": "too near zero to tell"}, "rates": {"about": "By transition-state theory, at kT/h over the highest in free energy of the top and the two sides, with no tunnelling, diffusion or count of equivalent paths. Where two fragments meet, a constant is per site, and is to be multiplied by both coverages. The adsorbate's atoms vibrate harmonically on a rigid slab, with imaginary modes and those under 50 cm⁻¹ raised to that, which understates the entropy of what is loosely bound. They leave out the layer's own vibrations and the entropy of its arrangements.", "°C": [200, 300, 400], "forward": {"rev-vdW-DF2_zero_point_change_to_the_top_eV": -0.14, "rev-vdW-DF2_prefactor_over_the_top_at_300_°C_per_s": "3.2e+10", "log10_rate_constant_per_s": {"rev-vdW-DF2": [-4.2, -1.6, 0.2], "r²SCAN+rVV10": [-6.1, -3.3, -1.2], "optB88-vdW": [-4.8, -2.2, -0.3], "RPBE": [-6.2, -3.3, -1.3], "range": [2.0, 1.7, 1.5], "range_without_RPBE": [1.9, 1.7, 1.4]}}, "backward": {"rev-vdW-DF2_zero_point_change_to_the_top_eV": -0.06, "rev-vdW-DF2_prefactor_over_the_top_at_300_°C_per_s": "1.9e+13", "log10_rate_constant_per_s": {"rev-vdW-DF2": [-0.3, 2.1, 3.8], "r²SCAN+rVV10": [-3.1, -0.2, 1.9], "optB88-vdW": [-1.6, 1.1, 2.9], "RPBE": [0.8, 3.1, 4.6], "range": [3.9, 3.3, 2.7], "range_without_RPBE": [2.8, 2.3, 1.9]}}, "from_the_gas": {"about": "Of an ideal gas that is trapped at every collision, and then either leaves or takes this step, on 15 sites a nm². It assumes a free way to where the path begins, which may be a ready hole in the layer, so the real chance may be orders of magnitude lower.", "collisions_per_site_and_s_at_10_Pa": [20000.0, 18000.0, 17000.0], "log10_chance_per_collision_if_the_way_in_is_free": {"rev-vdW-DF2": [-14.7, -12.3, -10.6], "r²SCAN+rVV10": [-14.2, -11.9, -10.3], "optB88-vdW": [-14.7, -12.4, -10.7], "RPBE": [-18.6, -15.6, -13.4], "range": [4.4, 3.7, 3.1], "range_without_RPBE": [0.5, 0.5, 0.4]}}}, "in_rev-vdW-DF2": {"apart": {"CH4*": "it lies clear of the slab", "CH3*": "C to 1 Al", "H*": "H to 2 Al"}, "along_the_path": {"before": {"eV_against_the_top_on_the_structures_mesh": -1.46, "parting_C1–H5_Å": 1.1, "bonded": "it lies clear of the slab"}, "top": {"eV_against_the_top_on_the_structures_mesh": 0.0, "parting_C1–H5_Å": 1.48, "bonded": "C to 1 Al; H to 1 Al"}, "after": {"eV_against_the_top_on_the_structures_mesh": -1.3, "parting_C1–H5_Å": 2.6, "bonded": "C to 1 Al; H to 2 Al"}}, "at_the_top": {"bonds_to_the_slab_Å": {"C1–Al(s)": [2.21], "H5–Al(s)": [1.76]}, "own_bonds_Å": {"C1–H2": 1.1, "C1–H3": 1.11, "C1–H4": 1.1}, "bader_charge_e": -0.81, "bader_charges_e": {"C1": -0.47, "H2": 0.04, "H3": 0.03, "H4": 0.03, "H5": -0.43}, "work_function_eV": {"the_layer_alone": 4.43, "with_it": 4.32}, "wavenumbers_cm-1": "1371i 70 97 163 331 474 724 921 1117 1364 1381 1470 2880 2985 3041", "to_the_nearest_spectators_Å": ["H4–H(l) 3.00", "H3–H(l) 3.45", "H2–H(l) 3.99"], "structure_Å": "C1 0.00 0.00 1.87; H2 -0.04 -0.93 2.46; H3 -1.00 0.47 1.93; H4 0.75 0.69 2.29; H5 0.82 -0.74 0.88; Al(s) -0.09 0.17 -0.33; H(l) 2.77 2.90 2.35; H(l) -3.80 2.47 2.19; H(l) -0.37 -4.90 2.33"}}, "notes_on_the_results": {"doubts": ["CH4*, with the layer, moves an atom of the slab by about 0.85 Å, so it doesn't simply lie on the face as that was cut.", "CH3*, with the layer, moves an atom of the slab by about 0.85 Å, so it doesn't simply lie on the face as that was cut.", "H*, with the layer, moves an atom of the slab by about 0.87 Å, so it doesn't simply lie on the face as that was cut.", "The top, with the layer, moves an atom of the slab by about 0.83 Å, so it doesn't simply lie on the face as that was cut."]}, "run_times": ["a search for a fragment's layers with the learned potential PET-MAD (168 atoms): 4,429 s on 16 vCPUs (AMD EPYC).", "anneals by molecular dynamics, and relaxations with a learned potential, and not DFT (112 atoms): 101 s on one shared H100.", "relaxations with a learned potential, and not DFT (112 atoms): 1 s on one shared H100.", "rev-vdW-DF2 relaxation of a slab in our DFT code, 5 runs (112 atoms): 94 to 217 s each on 16 vCPUs (AMD EPYC, Intel Xeon).", "rev-vdW-DF2 single point on a slab in our DFT code, with a search for lower electronic states, 4 runs (112 to 117 atoms): 100 to 432 s each on 16 vCPUs (AMD EPYC, Intel Xeon).", "a search for a fragment's poses with the learned potential PET-MAD (93 atoms): 103 s on 16 vCPUs (AMD EPYC).", "a search for a step's saddles with the learned potential PET-MAD, 2 runs (93 to 117 atoms): 646 to 3,626 s each on 16 vCPUs (AMD EPYC, Intel Xeon).", "a search for a fragment's poses among spectators with the learned potential PET-MAD (117 atoms): 378 s on 16 vCPUs (AMD EPYC).", "rev-vdW-DF2 search for a saddle and its ends in our DFT code, with the learned potential PET-MAD choosing the steps (117 atoms): 1,477 s on 16 vCPUs (AMD EPYC).", "r²SCAN+rVV10 single point on a slab in our DFT code, with a search for lower electronic states, 2 runs (112 to 117 atoms): 165 to 418 s each on 16 vCPUs (Intel Xeon).", "optB88-vdW single point on a slab in our DFT code, with a search for lower electronic states, 2 runs (112 to 117 atoms): 56 to 111 s each on 16 vCPUs (Intel Xeon).", "RPBE single point on a slab in our DFT code, with a search for lower electronic states, 2 runs (112 to 117 atoms): 56 to 71 s each on 16 vCPUs (Intel Xeon).", "rev-vdW-DF2 force constants of an adsorbate by finite differences in our DFT code (117 atoms): 833 s on 16 vCPUs (AMD EPYC)."]}